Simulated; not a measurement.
{"formula": "CsMo3O8", "space_group": "P-3m1", "property": "refractive index and optical absorption", "method": {"name": "r²SCAN+U by independent particles, moved to HSE06's gap, without excitons, local fields, phonons or spin–orbit coupling", "program": "dft", "known_error": "We have no test on magnets, and in our tests on 54 other crystals with direct gaps over 1.2 eV, it missed the refractive index measured below the gap by 3% on average."}, "notes": ["In a magnet one shift for all transitions is crude, and those within an ion's own shell, which colour many such crystals, are missing. Its magnetic order, with its orbitals, has less symmetry than the given structure, and so adds to any difference between polarisations. Domains, or warmth, would average that part out.", "The onsets share the error of HSE06's gap. In our one test on a magnet of a 4d or 5d metal HSE06's gap was about 2 eV wider than the measured one, and in 44 magnetic insulators of 3d metals it missed by 0.7 eV on average.", "The remaining notes are on the crystal's structure and ground state.", "The gap in r²SCAN+U may be too narrow, but a U on Mo or W can also open a gap in a crystal that is really a metal.", "r²SCAN+U can choose the wrong magnetic order, or give one to a crystal that really has none."], "caution": "Some of these results are doubtful; see the notes after them.", "values": {"refractive_index_at_long_wavelengths": 2.04, "electronic_permittivity": 4.16, "refractive_index_at_589_nm": 2.25, "refractive_index_at_589_nm_by_polarisation": {"across c": 2.3, "along c": 2.15}, "birefringence_at_long_wavelengths": 0.041, "birefringence_at_589_nm": 0.153, "abbe_number": null, "onset_of_direct_absorption_at_1_per_μm_eV": 2.41, "onset_above_band_gap_eV": 0.18, "onset_of_direct_absorption_at_10_per_μm_eV": 2.68, "direct_absorption_at_589_nm_per_μm": 0, "efficiency_of_an_ideal_solar_cell_0.5_μm_thick_by_direct_absorption_percent": 12.4}, "structure": {"cell": {"a": 5.842, "c": 8.045}, "sites": [["Cs", "1a", 0, 0, 0], ["Mo", "1b", 0, 0, 0.5], ["Mo", "2d", "1/3", "2/3", 0.2777], ["O", "2d", "1/3", "2/3", 0.0633], ["O", "6i", 0.1662, 0.8338, 0.3472]], "relaxed_in": "r²SCAN+U (U = 2.7 eV on Mo)", "starting_structure": "a calculated one from the Open Quantum Materials Database"}, "ground_state": {"method": "r²SCAN+U", "program": "dft", "energy_above_hull_meV_per_atom": 0, "magnetic_order": "antiferromagnetic"}, "notes_on_the_results": {"notes": ["Every transition is moved down by 0.19 eV, which makes the least direct gap 2.40 eV, as in HSE06. The band gap in HSE06 is 2.23 eV, and without phonons nothing is absorbed between the two.", "The transition across r²SCAN+U's least direct gap is weak: its Kane energy 2|p|²/m is 0.20 eV, as a mean over polarisations (0.21 across c and 0.18 along c). The first transition at that point whose mean Kane energy is 1 eV or more lies 0.27 eV higher.", "Some polarisation reaches 1 per μm at 2.40 eV, and at 2.61 eV all of them do, a spread of 0.21 eV.", "Up to 9 eV, the mean ε₂, smoothed by 0.1 eV, has peaks of 3.9 at 2.8 eV, 6.0 at 5.1 eV and 3.1 at 8.1 eV.", "The mean index rises by 0.4237 from 656 to 486 nm, for an Abbe number of 3.0, which doesn't count, since the crystal absorbs at or near those wavelengths.", "Sunlight (AM1.5G) offers 10.1 mA/cm² above the band gap of 2.23 eV, of which a film 500 nm thick on a mirror, with no reflection at its front, absorbs 7.0 by direct transitions. With only the radiative loss of a perfect absorber with that gap, a film's efficiency would be 12.4%.", "The order of its spins splits polarisations that the given structure makes alike, so the spread of the onsets is unsure, and the birefringence may owe something to that order.", "HSE06 can hold up moments and open a false gap in a compound of a 4d or 5d metal that is really a metal, as many ruthenates and molybdates are.", "The remaining notes are on the crystal's structure and ground state.", "A non-collinear magnetic order, of which none was calculated, is likely to be lower."]}, "run_times": {"this_property": ["HSE06 single point with band energies (24 atoms, 24 k-points, bands at 5 k-points, spin-polarised): 2.3 min on 16 vCPUs (Intel Xeon).", "PBEsol+U single point (24 atoms, 9 k-points, spin-polarised): 14 s on 4 vCPUs (Intel Xeon).", "HSE06 single point (24 atoms, 24 k-points, spin-polarised): 78 s on 16 vCPUs (Intel Xeon).", "r²SCAN+U single point with independent-particle optics (24 atoms, 144 k-points, 221 bands, k·p interpolation between the k-points, spin-polarised): 2.8 min on 16 vCPUs (Intel Xeon).", "r²SCAN+U single point with independent-particle optics (24 atoms, 144 k-points, 1 k-point for the optics, 74 empty bands, spin-polarised): 2.1 min on 16 vCPUs (Intel Xeon).", "Together these used 2.3 vCPU-hours."]}}